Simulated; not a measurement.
{"formula": "LiH", "space_group": "Fm-3m", "property": "the electronic and static permittivities, Born charges and optical vibrations at Γ", "method": {"name": "the dielectric response, starting from the crystal as relaxed in revPBE", "program": "our DFT code", "run_in": "revPBE", "as_run": ["Our DFT code calculated the response to a field and the vibrations at Γ by perturbation theory in revPBE, for the relaxed crystal. The k-mesh may be coarse for the vibrations. It wasn't refined further, since a small error in their forces would change the static permittivity by under 4%."], "by_quantity": ["birefringence: revPBE, of the electrons alone, at long wavelengths; in size", "refractive index: revPBE, of the electrons alone, at long wavelengths"], "in_general": "Perturbation theory gives the electronic permittivity and, except in most magnets, the Born charges. Where it can't take the ground state's functional, another stands in. Harmonic vibrations give the ions' part. Against measurements, r²SCAN's electronic permittivity was typically 5% off (HSE06's 2%), at worst 31% high or 66% low, and the top frequency 3%. Across 120 crystals, r²SCAN's static permittivity was typically 4% off below 20, and 21% above. Our DFT code gives the electrons' response and force constants. A repeat uses VASP. Our own scripts take slopes where runs give only forces or Berry phases, impose symmetry and sum rules, find the modes, and apply Gonze and Lee's formulas."}, "notes": ["Our DFT code calculated the response to a field and the vibrations at Γ by perturbation theory in revPBE, for the relaxed crystal. The k-mesh may be coarse for the vibrations. It wasn't refined further, since a small error in their forces would change the static permittivity by under 4%."], "values": {"electronic_permittivity": 4.18, "static_permittivity": 15.5, "refractive_index": 2.045, "birefringence": 0, "lowest_optical_vibration_at_Γ_in_cm⁻¹": 554, "highest_vibration_at_Γ_without_the_longitudinal_shift_in_cm⁻¹": 554, "highest_vibration_at_Γ_with_the_longitudinal_shift_in_cm⁻¹": 1066}, "structure": {"cell": {"a": 4.062}, "sites": [["Li", "4a", 0, 0, 0], ["H", "4b", 0.5, 0.5, 0.5]], "relaxed_in": "revPBE", "starting_structure": "a measured one, of the deuterated compound, from the Crystallography Open Database"}, "notes_on_the_results": {"notes": ["Electronic permittivity ε∞, with the ions held: 4.18. Well below the gap and above the vibrations, the mean gives a refractive index of 2.045.", "Born charges in e, as means over directions: Li +1.02, H −1.02.", "Static permittivity, with the ions free and the cell held: 15.5. The ions' part comes from the vibration at 554 cm⁻¹, whose kinetic energy is 87% H and 13% Li.", "Optical vibrations at Γ, without the longitudinal shift, in cm⁻¹: 554* (×3). Those marked * are infrared-active. With the field that a long polar wave brings, the highest frequency in any direction is 1066 cm⁻¹."]}, "run_times": {"this_calculation": ["Our DFT code, revPBE DFPT Γ-point phonons, permittivity and Born charges with their ground state (2 atoms, 8×8×8 k-mesh, 10×10×10 k-mesh for the field's response in a reduced basis): 2 s on 4 vCPUs (Intel Xeon)."]}}